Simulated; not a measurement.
{"formula": "Nb6WSn", "space_group": "Pm-3", "property": "plasma frequency and Fermi velocity", "method": {"name": "r²SCAN", "program": "The DFT code and BoltzTraP2 26.3.1", "known_error": "In our tests on 28 metals, its plasma frequencies missed the measured ones by 13% in the median and were mostly too high, most of all in the magnets Fe and FeSn, at 1.7 and 2.6 times the measured."}, "notes": ["BoltzTraP2 interpolated the bands from 589 irreducible k-points. The sums over the Fermi surface are at 300 K, without spin–orbit coupling. The plasma frequency is Drude's, unscreened. All electrons are taken to have one mean free path λ, which isn't calculated. Correlations that make electrons heavier are left out."], "values": {"plasma_frequency_eV": 3.0, "rms_fermi_velocity_1e5_m_per_s": 3.3, "resistivity_times_mean_free_path_1e-16_ohm_m2": 19.0}, "structure": {"cell": {"a": 5.254}, "sites": [["Nb", "6f", 0.2397, 0, 0.5], ["W", "1a", 0, 0, 0], ["Sn", "1b", 0.5, 0.5, 0.5]], "relaxed_in": "r²SCAN", "starting_structure": "a calculated one from the Alexandria database"}, "ground_state": {"method": "r²SCAN", "program": "dft", "energy_above_hull_meV_per_atom": 10, "magnetic_order": "none"}, "notes_on_the_results": {"notes": ["On their own k-mesh, these sums have 0.57 states per eV and atom at the Fermi level."]}, "run_times": {"this_property": ["r²SCAN single point with band energies, 2 runs (8 atoms, 432 k-points): 10 s (bands at 38 k-points) and 14 s (bands at 90 k-points) on 4 vCPUs (AMD EPYC).", "r²SCAN single point with band energies, 5 runs (8 atoms, 432 k-points): from 9 s (bands at 226 k-points) to 15 s (bands at 320 k-points) on 16 vCPUs (AMD EPYC), summing to 61 s.", "BoltzTraP2, band interpolation and Boltzmann transport, 4 runs (8 atoms): from 3 s (6 bands, 38 irreducible k-points) to 5 s (7 bands, 589 irreducible k-points) on 4 vCPUs (Intel Xeon), summing to 14 s.", "Together these used 19 vCPU-minutes."]}}